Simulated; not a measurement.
{"material": "AlN with Mg on 25% of the cation sites and Hf on 25% of the cation sites, with the dopants in quasi-random arrangement 4, stress-free", "series": ["AlN with 12 Mg on cation sites and 12 Hf on cation sites, in a cell of 48 formula units, stress-free: the dopants' arrangement changes", "AlN with n Mg on cation sites and n Hf on cation sites, in a cell of 48 formula units, with the dopants in quasi-random arrangement 4, stress-free: the number n changes"], "method": "Plane-wave PAW DFT in our DFT code, with static nuclei, in a neutral periodic cell of 48 formula units, Al24Mg12Hf12N48. Structures were searched with the learned potential PET-MAD, which also proposed the steps, and relaxed on r²SCAN+rVV10's forces at the k-point (¼, ¼, ¼). Values in r²SCAN, PBEsol and LDA are each relaxed again in that functional, on its own lattice, and HSE06's are single points on the r²SCAN+rVV10 structures. Energies, gaps and charges are taken on four k-points that include Γ, after a search for lower electronic states, which also tries spin in the main method, and in the others if the gap is narrow. A gap is between the last filled and the first empty level there, a defect's included. The smooth cutoff is centred at 570 eV, or 510 eV in HSE06. The cell's size and c/a are free, and it keeps its hexagonal shape. The cations are in one fixed quasi-random arrangement. Coordinations are Hoppe's effective ones, with their weighted bond lengths. The dopants' and vacancies' sites aren't searched again in the reversed state, so it can differ in energy. Uniform reversal is a climbing elastic band on which the columns of atoms along c are held in step. The atoms are otherwise free. A barrier is its top over the starting state. That top wasn't tested for a second unstable direction, so a lower way may lie beside it. The polarisation is half the charge that a reversal moves along c, by Berry phases. Those phases, and the images' and the reversed state's energies, are at (¼, ¼, ¼). The steepest slope is the field along c at which the band's own path would run downhill throughout. Nothing is relaxed in a field, so it only estimates the intrinsic coercive field. Real films switch by nuclei and moving walls, at lower fields. The free path holds no atoms, and its barrier depends on the cell's size. It was searched with PET-MAD, on which its way between the saddles rests. The other methods have only the saddle that is highest in the main one.", "known_errors": ["The checks against measurements give mean differences, for r²SCAN+rVV10 unless another method is named. Our marks were set beforehand. A value's is in brackets, and changes between compositions or stresses have to be within 50% of their size, with 80% going the right way.", "The polarisation, against the remanent one of AlScN, AlBN, AlYN, AlGdN, GaScN and ZnMgO films: 7% off on 15 values (mark 10%); the changes are 37% off; 6 of 6 go the right way. This met our marks.", "The steepest slope of a uniform reversal's energy against its polarisation, in stress-free cells, against alloy films' coercive fields: 4.0 times as large on 9 values (mark 50%). This missed our marks. In clamped AlScN it's 6 times. Films switch by nuclei and moving walls.", "That slope's relative changes, against those of coercive fields: the changes are 39% off; 12 of 14 go the right way. This met our marks.", "Barriers have no measured values. Other dopants weren't checked, nor the effects of vacancies.", "VASP's r²SCAN+rVV10 differs by 1% on 6 barriers (of 228 meV per formula unit on average).", "In undoped crystals, on 24 barriers (of 409 meV per formula unit on average), the differences from the RPA are 3% for r²SCAN+rVV10, 4% for r²SCAN, 8% for PBEsol, 4% for LDA and 2% for HSE06.", "The free path is searched twice, the second time harder, and the lower sound one is kept. ", "Our DFT code warns that the Berry phases' mesh is coarse, but 2×2×4 k-points changed 7 polarisations by 0.2% at most.", "Another quasi-random arrangement of the dopants changed 12 uniform barriers by 4% on average, and 19 meV per formula unit at most."], "starting_state": {"gap_eV": {"HSE06": 2.96}}, "uniform_reversal": {"by the layered hexagonal structure": {"motion": "Each buckled layer flattens, and buckles the other way.", "polarisation_uC_per_cm2": {"PBEsol": 101.3, "LDA": 100.8}, "steepest_slope_as_a_field_there_and_back_MV_per_cm": {"PBEsol": [5.2, 5.0], "LDA": [4.6, 4.4]}, "top": {"gap_eV": {"HSE06": 1.96}}}}, "notes_on_the_results": {"doubts": ["In LDA no saddle was found near the free path's top, so it has no value there."]}, "run_times": ["one route's r²SCAN+rVV10 relaxations and elastic bands in our DFT code, with starts and steps from PET-MAD (96 atoms): 768 s on 8 vCPUs (AMD EPYC 9755).", "a search for paths with PET-MAD, and its r²SCAN+rVV10 saddles in our DFT code, 2 runs (96 atoms): 2,614 to 7,225 s each on 16 vCPUs (AMD EPYC 9755, Intel Xeon 6975P-C).", "r²SCAN+rVV10 single points in our DFT code, with a search for lower electronic states and Bader charges (96 atoms): 1,087 s on 8 vCPUs (AMD EPYC 9755).", "the phases, bands and saddle relaxed again in r²SCAN, in our DFT code, with steps from PET-MAD (96 atoms): 562 s on 8 vCPUs (AMD EPYC 9755).", "r²SCAN single points in our DFT code, with a search for lower electronic states (96 atoms): 391 s on 8 vCPUs (AMD EPYC 9755).", "the phases, bands and saddle relaxed again in PBEsol, in our DFT code, with steps from PET-MAD (96 atoms): 506 s on 8 vCPUs (AMD EPYC 9755).", "PBEsol single points in our DFT code, with a search for lower electronic states (96 atoms): 119 s on 8 vCPUs (AMD EPYC 9755).", "the phases, bands and saddle relaxed again in LDA, in our DFT code, with steps from PET-MAD (96 atoms): 582 s on 8 vCPUs (AMD EPYC 9755).", "LDA single points in our DFT code, with a search for lower electronic states (96 atoms): 111 s on 8 vCPUs (AMD EPYC 9755).", "HSE06 single points in our DFT code, with a search for lower electronic states (96 atoms): 124 s on one H100.", "r²SCAN+rVV10 single points in our DFT code, with a search for lower electronic states and Berry phases (96 atoms): 772 s on 8 vCPUs (AMD EPYC 9755).", "r²SCAN single points in our DFT code, with a search for lower electronic states and Berry phases (96 atoms): 612 s on 8 vCPUs (AMD EPYC 9755).", "PBEsol single points in our DFT code, with a search for lower electronic states and Berry phases (96 atoms): 179 s on 8 vCPUs (AMD EPYC 9755).", "LDA single points in our DFT code, with a search for lower electronic states and Berry phases (96 atoms): 132 s on 8 vCPUs (AMD EPYC 9755)."]}